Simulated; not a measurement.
{"title": "an adsorbed MoF₄ taking F from the terrace, and leaving as MoF₅, on Mo(110) with 9 F on the cell's terrace", "sort": "a metal adatom's uptake of a ligand, and its desorption", "process": "chemical etching, by neutral molecules or atoms in a vacuum, with no ions, light or solvent", "equation": "*MoF₄ + *F → MoF₅(g)", "notation": "A star marks an atom or group that is bound to the metal, and (g) one molecule in the gas. The adatom is written with every ligand that touches it, whether or not that also touches the terrace.", "surface": "Mo(110), with one Mo adatom as *MoF₄, and 9 further F on the terrace in each cell (8.0 per nm²). A learned potential relaxed 240 arrangements, and DFT 3 of the lowest that have just those ligands on the adatom, a further F near it and a whole terrace. The lowest that kept those ligands and the terrace in DFT began the search for paths. But the energies count from a form that r²SCAN+rVV10 puts about 0.20 eV lower. It came from a later check, which compared the minima that DFT had already met with any new ones that a learned potential proposed and DFT relaxed, with the further F at any distance. Another may be lower still.", "series": [{"series": "A metal's adatom takes a ligand from the terrace and desorbs (the element that it takes: F; the atoms of that element that it already has: 4; its other ligands, which are O atoms: 0; the atoms of that element on the cell's terrace: 9)", "what_changes": "the metal and its face", "here": "Mo on Mo(110)"}, {"series": "A metal's adatom takes a ligand from the terrace and desorbs (the metal and its face: Mo on Mo(110); the element that it takes: F; its other ligands, which are O atoms: 0; the atoms of that element on the cell's terrace: 9)", "what_changes": "the atoms of that element that it already has", "here": 4}, {"series": "A metal's adatom takes a ligand from the terrace and desorbs (the metal and its face: Mo on Mo(110); the element that it takes: F; the atoms of that element that it already has: 4; its other ligands, which are O atoms: 0)", "what_changes": "the atoms of that element on the cell's terrace", "here": 9}], "method": {"slab": "The slab was cut from the bulk crystal, with 4 atomic layers. The lowest 2 are held at the bulk's places. For this record DFT relaxed all but the 32 held atoms of the slab's 78 (Mo₆₅F₁₃), in a periodic cell of 10.89 by 10.89 Å at 109° (1.12 nm²) that is 22.5 Å high.", "dft": "Plane-wave PAW DFT, with a cutoff of 570 eV (around which the plane waves fade out), a 3×3 mesh of k-points centred on Γ, Gaussian smearing of 0.2 eV and a dipole correction. Each gas is one molecule in a box, at the same cutoff. Structures were converged on r²SCAN+rVV10's own forces, to 0.03 eV/Å unless a doubt says otherwise, by our optimiser, in which a learned potential only chooses the next point. Each energy is then a single point with a search for lower electronic states, magnetic ones included. The values in rev-vdW-DF2 and RPBE are such single points on r²SCAN+rVV10's structures, and not those methods' own minima or saddles. RPBE has no dispersion term, so can put a state that dispersion binds, as it does a large adsorbed molecule, far too high.", "search": "Paths were searched with the potential PET-MAD (PET-MAD-S 1.6, learned from r²SCAN without spin), with D3(BJ) added. From 4 choices of reacting atoms it relaxed 423 poses with the bonds half made, tried to climb from 65 of them to saddles, and drove the bonds from 40 other starts, and found 73 paths, repeats included. The choices were of these sorts: with F pulled along the terrace; with F pulled off the terrace. 7 of the lowest paths were then tried in DFT. The record gives the lowest, preferring those without side reactions. Each saddle has a negative curvature in DFT, and was followed down on both sides. A lower path, or another reaction altogether, may exist. Beside those counts, a second search from 77 new starts, with another learned potential, offered DFT one further path. A further search with the first potential set a terrace's F down all around the group, and pulled it in from 8 places where it came to rest. That gave no path, or none that looked clearly better, for DFT to follow. The path leaves out a move of over 1 Å on the terrace. So a learned potential tried 232 hops, turns and uptakes, in search of a whole route, with any minima that the terrace's symmetry or an exchange of like atoms relates taken as one. DFT sized 1 route, by a few steps of relaxation at new minima, and across the proposed modes of new saddles.", "zero_point_terms": "They are harmonic, from the vibrations of 8 atoms at and around the reacting bonds, with all the others held.", "warnings": "The optimiser's points go through the program's interface for dynamics, which can warn of a trajectory's energy whenever the search jumps to an unrelated structure. A real change of electronic state at a given structure shows against its single point, and is then listed as a doubt."}, "known_errors": ["This sort of step hasn't been checked against measurements. In a related check of 14 measured bonds of H, O, Cl and I atoms to metals, r²SCAN+rVV10 overbound by a mean 12% (28% in the four with a halogen), where RPBE erred by 5%.", "In 25 such steps whose site and path were searched again, from other seeds and harder, the barrier moved by a mean 0.09 eV (16%). It fell by 0.1 to 0.2 eV in four, and rose by 0.1 to 0.5 eV in six. ", "Energies are electronic ones, extrapolated to no smearing, with no zero-point, thermal or entropy terms and no spin–orbit coupling. They hold for this slab and coverage, and the slab's size wasn't varied for this case.", "The adatom stands for one that a step edge, an ion or earlier etching has supplied, and the cost of making it isn't included. Real metals often etch through a thicker reacted layer, or as dimers and trimers, which weren't calculated."], "doubts": ["The leaving molecule has an open shell, for which semilocal DFT without spin–orbit coupling is less sure. That bears only on the energies to the gas."], "reacting_bonds": {"mechanism_searched": "The adatom binds one more F, which may also stay bound to the terrace. The path ends at the adsorbed MoF₅, if that has a minimum, and the desorption is then given only as an energy.", "bonds_to_form": ["Mo65–F72"], "bonds_free_to_break_or_stay": ["Mo60–F72", "Mo57–F72"]}, "outcome": "One saddle was found on the path. The step's largest rise is from the surface before the step to the products apart. The path's end is barely a minimum, and would hardly last. At the barrier's saddle another adsorbed F moves most. The barrier counts from before a move of 3.2 Å to the path's start, whose own saddle wasn't located. At the path's end the new ligand is on 1 terrace atom.", "values": [{"quantity": "barrier", "definition": "The energy of the saddle less that of the surface before the step. The path itself starts 0.26 eV above the latter, and no saddle between those two was converged.", "eV": {"r²SCAN+rVV10": 0.85, "rev-vdW-DF2": 0.86, "RPBE": 0.92}, "agreement": "The slab's 2 methods with dispersion span 0.01 eV, or 1% of r²SCAN+rVV10's value.", "zero_point_term_to_add_eV": {"r²SCAN+rVV10": 0.01}}, {"quantity": "reverse barrier", "definition": "The energy of the saddle less that of the path's end.", "eV": {"r²SCAN+rVV10": 0.01, "rev-vdW-DF2": -0.01, "RPBE": -0.03}, "agreement": "The slab's 2 methods with dispersion lie on both sides of zero, and span 0.02 eV.", "zero_point_term_to_add_eV": {"r²SCAN+rVV10": -0.01}}, {"quantity": "largest rise", "definition": "Each method's own largest rise from one state to a later one, between the reactants and the products, among the states that it calculated. In r²SCAN+rVV10 it's from the surface before the step to the products apart.", "eV": {"r²SCAN+rVV10": 4.77, "rev-vdW-DF2": 4.09, "RPBE": 2.25}, "agreement": "The slab's 2 methods with dispersion span 0.68 eV, or 14% of r²SCAN+rVV10's value.", "zero_point_term_to_add_eV": {"r²SCAN+rVV10": -0.01}}, {"quantity": "reaction energy", "definition": "The energy of the products apart less that of the surface before the step. It's negative where the step releases energy. The surface after is the lowest of 3 relaxed forms.", "eV": {"r²SCAN+rVV10": 4.77, "rev-vdW-DF2": 4.09, "RPBE": 2.25}, "agreement": "The slab's 2 methods with dispersion agree on the sign, and span 0.68 eV, or 14% of r²SCAN+rVV10's value. RPBE, without dispersion, has the same sign as r²SCAN+rVV10.", "zero_point_term_to_add_eV": {"r²SCAN+rVV10": -0.01}}, {"quantity": "reaction energy before anything leaves", "definition": "The energy of the path's end less that of the surface before the step. The path's end may not be the adsorbed product's lowest form.", "eV": {"r²SCAN+rVV10": 0.84, "rev-vdW-DF2": 0.87, "RPBE": 0.95}, "agreement": "The slab's 2 methods with dispersion agree on the sign, and span 0.03 eV, or 4% of r²SCAN+rVV10's value. RPBE, without dispersion, has the same sign as r²SCAN+rVV10.", "zero_point_term_to_add_eV": {"r²SCAN+rVV10": 0.02}}, {"quantity": "desorption energy of what leaves", "definition": "The energy of the products apart less that of the path's end. It includes the surface's relaxation afterwards, and no barrier to it was searched for. The path's end may not be the adsorbed product's lowest form.", "eV": {"r²SCAN+rVV10": 3.93, "rev-vdW-DF2": 3.22, "RPBE": 1.3}, "agreement": "The slab's 2 methods with dispersion agree on the sign, and span 0.71 eV, or 18% of r²SCAN+rVV10's value. RPBE, without dispersion, has the same sign as r²SCAN+rVV10.", "zero_point_term_to_add_eV": {"r²SCAN+rVV10": -0.03}}, {"quantity": "reaction energy to the lowest adsorbed product found", "definition": "The energy of the lowest adsorbed product found, less that of the surface before the step. It came from a later check, which compared the minima that DFT had already met with any new ones that a learned potential proposed and DFT relaxed. No path to it is given. In it the adatom is on 4 terrace atoms, and has F at 1.89 Å (clear of the terrace), F at 2.04 Å (on 1 terrace atom), F at 2.04 Å (on 1 terrace atom), F at 2.06 Å (on 1 terrace atom) and F at 2.07 Å (on 1 terrace atom).", "eV": {"r²SCAN+rVV10": 0.62, "rev-vdW-DF2": 0.65, "RPBE": 0.42}, "agreement": "The slab's 2 methods with dispersion agree on the sign, and span 0.03 eV, or 5% of r²SCAN+rVV10's value. RPBE, without dispersion, has the same sign as r²SCAN+rVV10."}, {"quantity": "desorption energy from the lowest adsorbed product found", "definition": "The energy of the products apart less that of this adsorbed product. No barrier to it was searched for.", "eV": {"r²SCAN+rVV10": 4.15, "rev-vdW-DF2": 3.44, "RPBE": 1.83}, "agreement": "The slab's 2 methods with dispersion agree on the sign, and span 0.71 eV, or 17% of r²SCAN+rVV10's value. RPBE, without dispersion, has the same sign as r²SCAN+rVV10."}], "notes": ["In the surface after the step the other adsorbed F atoms are in the lowest arrangement that was relaxed for this record, so the energies to the gas include their rearranging.", "No rate is given, since the barrier or the vibrations that were calculated don't support one.", "In rev-vdW-DF2 the atoms' moments differ much from r²SCAN+rVV10's in the surface before the step."], "states": {"about": "All of these are r²SCAN+rVV10's, unless a key names another method. An atom's number is its place in the cell, and a bonded neighbour is any atom within about 1.3 times the sum of the covalent radii, which at a saddle can be a mere contact. Energies count from the surface before the step, with any arriving gas far away. An imaginary wavenumber is from DFT's curvature along a direction that the optimiser's model gave, so its size is a lower limit. Atoms' moments are Hirshfeld's. Where a molecule has no bound empty level, its LUMO is a state of its box. A d band's centre is taken from 10 eV below the Fermi level to 5 eV above. The dipole is the whole cell's, and is positive where its positive end is on top.", "in_order": [{"state": "the surface before the step", "is": "a minimum", "energy_eV": 0.0, "lengths_Å": {"Mo65–F72": 5.18, "Mo60–F72": 4.53, "Mo57–F72": 2.3}, "bonded_neighbours_Å": {"Mo57": "F71 2.29, F72 2.30, 10 Mo at 2.56 to 3.22", "Mo60": "F77 2.22, 10 Mo at 2.56 to 3.10", "Mo65": "F67 2.02, F68 2.02, F69 2.02, F66 2.03, Mo49 2.57, Mo64 2.57, Mo52 2.88, Mo61 2.90", "F72": "Mo58 2.10, Mo62 2.27, Mo57 2.30"}, "bader_charges_e": {"Mo57": 0.38, "Mo60": 0.25, "Mo65": 1.32, "F72": -0.71}, "moments_muB": {"cell": 0.62, "Mo57": -0.01, "Mo60": -0.01, "Mo65": 0.73, "F72": 0.0}, "work_function_eV": 5.18, "d_band_centres_from_the_fermi_level_eV": {"Mo57": -0.49, "Mo60": -0.45, "Mo65": -0.25}, "dipole_e_Å": -0.26}, {"state": "the path's start", "is": "a minimum", "energy_eV": 0.26, "lengths_Å": {"Mo65–F72": 3.8, "Mo60–F72": 2.05, "Mo57–F72": 2.16}, "other_bonds_since_the_reactants": "Mo50–F76, Mo56–F77, Mo59–F78, Mo61–F73 and Mo62–F70 formed, and Mo50–F78, Mo56–F76, Mo58–F72, Mo59–F77, Mo60–F77, Mo62–F72 and Mo64–F67 parted"}, {"state": "the saddle", "is": "a saddle", "energy_eV": 0.85, "lengths_Å": {"Mo65–F72": 2.35, "Mo60–F72": 2.08, "Mo57–F72": 3.81}, "angles_deg": {"Mo60–F72–Mo65": 115, "Mo57–F72–Mo65": 103}, "imaginary_wavenumber_per_cm": 67, "bonded_neighbours_Å": {"Mo57": "F71 2.24, 10 Mo at 2.43 to 3.18", "Mo60": "F72 2.08, 10 Mo at 2.63 to 3.26", "Mo65": "F67 1.85, F69 1.97, F68 2.05, F66 2.07, F72 2.35, Mo64 2.38, Mo52 3.17, Mo61 3.17, Mo49 3.18", "F72": "Mo60 2.08, Mo65 2.35"}, "bader_charges_e": {"Mo57": 0.25, "Mo60": 0.45, "Mo65": 1.69, "F72": -0.71}, "work_function_eV": 5.33, "dipole_e_Å": -0.34, "other_bonds_since_the_reactants": "Mo50–F76, Mo56–F77, Mo59–F78, Mo61–F73 and Mo62–F70 formed, and Mo49–Mo65, Mo50–F78, Mo56–F76, Mo58–F72, Mo59–F77, Mo62–F72 and Mo64–F67 parted"}, {"state": "the path's end", "is": "a minimum", "energy_eV": 0.84, "lengths_Å": {"Mo65–F72": 2.32, "Mo60–F72": 2.09, "Mo57–F72": 3.85}, "bonded_neighbours_Å": {"Mo57": "F71 2.26, 10 Mo at 2.43 to 3.17", "Mo60": "F72 2.09, F77 2.30, 10 Mo at 2.64 to 3.27", "Mo65": "F67 1.85, F69 1.98, F68 2.05, F66 2.07, F72 2.32, Mo64 2.38, Mo52 3.15, Mo61 3.17, Mo49 3.17", "F72": "Mo60 2.09, Mo65 2.32"}, "bader_charges_e": {"Mo57": 0.24, "Mo60": 0.51, "Mo65": 1.69, "F72": -0.71}, "work_function_eV": 5.29, "dipole_e_Å": -0.32, "other_bonds_since_the_reactants": "Mo50–F76, Mo56–F77, Mo59–F78, Mo61–F73 and Mo62–F70 formed, and Mo49–Mo65, Mo50–F78, Mo56–F76, Mo58–F72, Mo59–F77, Mo62–F72 and Mo64–F67 parted"}, {"state": "the surface after the step", "is": "a minimum", "bonded_neighbours_Å": {"Mo57": "F71 2.33, F75 2.33, 10 Mo at 2.53 to 3.26", "Mo60": "F75 2.10, 10 Mo at 2.53 to 3.14"}, "bader_charges_e": {"Mo57": 0.35, "Mo60": 0.23}, "work_function_eV": 4.88, "dipole_e_Å": -0.05}, {"state": "the leaving gas", "is": "a molecule of MoF₅", "lengths_Å": {"Mo65–F72": 1.87}, "bonded_neighbours_Å": {"Mo65": "F67 1.80, F69 1.82, F66 1.82, F68 1.87, F72 1.87", "F72": "Mo65 1.87"}, "bader_charges_e": {"Mo65": 2.85, "F72": -0.61}, "moments_muB": {"molecule": 1.0, "Mo65": 0.78}, "homo_lumo_gap_eV": {"r²SCAN+rVV10": 0.78}}]}, "structures": {"about": "Positions in Å of the reacting groups and the atoms that hold them, with the vacuum along +z. The minima and saddles are r²SCAN+rVV10's. The slab is periodic in its plane, so two bonded atoms may be printed a cell apart.", "the path's start": "Mo49 3.74 5.13 12.60; Mo52 4.61 2.49 12.65; Mo57 -1.70 5.06 12.76; Mo60 -0.74 2.50 12.60; Mo61 0.85 5.16 12.72; Mo64 1.87 2.54 12.52; Mo65 2.59 3.36 14.69; F66 4.42 2.54 14.81; F67 1.83 2.00 15.70; F68 3.64 5.08 14.69; F69 1.10 4.63 14.88; F72 -1.18 3.61 14.27", "the saddle": "Mo49 3.71 5.12 12.63; Mo52 4.65 2.47 12.69; Mo57 -1.67 5.05 12.60; Mo60 -0.76 2.52 12.72; Mo61 0.75 5.14 12.80; Mo64 1.87 2.53 12.49; Mo65 2.33 3.17 14.73; F66 4.33 2.65 14.75; F67 2.29 1.58 15.68; F68 3.42 4.90 14.70; F69 1.01 4.63 14.87; F72 0.13 2.35 14.59", "the path's end": "Mo49 3.72 5.12 12.63; Mo52 4.64 2.47 12.69; Mo57 -1.67 5.05 12.60; Mo60 -0.76 2.54 12.75; Mo61 0.75 5.11 12.82; Mo64 1.87 2.53 12.49; Mo65 2.35 3.17 14.73; F66 4.36 2.66 14.76; F67 2.33 1.59 15.69; F68 3.43 4.92 14.70; F69 1.01 4.62 14.88; F72 0.19 2.34 14.61"}, "run_times": ["search for an adatom's site with the learned potential PET-MAD and D3(BJ), 2 runs (78 atoms): 785 to 826 s each on 16 vCPUs (Intel Xeon).", "r²SCAN+rVV10 relaxation, with the learned potential PET-MAD choosing the steps, 6 runs (72 to 78 atoms): 143 to 744 s each on 16 vCPUs (AMD EPYC, Intel Xeon).", "r²SCAN+rVV10 single point, with a search for lower electronic states, 6 runs (72 to 78 atoms): 805 to 3,059 s each on 16 vCPUs (AMD EPYC, Intel Xeon).", "r²SCAN+rVV10 relaxations of a molecule in the DFT code, from several shapes and spins (6 atoms): 824 s on 8 vCPUs (Intel Xeon).", "starts for a second search with the learned potential PET-MAD and D3(BJ), 2 runs (78 atoms): 262 to 362 s each on 8 vCPUs (AMD EPYC, Intel Xeon).", "searches for saddles and their ends with a learned potential, and not DFT, 7 runs (78 atoms): 23 to 44 s each on one shared H100.", "single points on a second search's paths with the learned potential PET-MAD and D3(BJ), 2 runs (78 atoms): 44 to 92 s each on 4 vCPUs (AMD EPYC).", "search for the step's paths with the learned potential PET-MAD and D3(BJ), 2 runs (78 atoms): 1,498 to 1,647 s each on 16 vCPUs (AMD EPYC, Intel Xeon).", "r²SCAN+rVV10 relaxation, with the learned potential PET-MAD choosing the steps, 7 runs (78 atoms): 595 to 1,710 s each on 32 vCPUs (AMD EPYC, AMD EPYC 9755, Intel Xeon, Intel Xeon 6975P-C).", "r²SCAN+rVV10 single point, with a search for lower electronic states, 9 runs (78 atoms): 304 to 679 s each on 32 vCPUs (AMD EPYC, AMD EPYC 9755, Intel Xeon, Intel Xeon 6975P-C).", "r²SCAN+rVV10 search for saddles and their ends in the DFT code, with the learned potential PET-MAD choosing the steps (78 atoms): 7,472 s on 32 vCPUs (AMD EPYC).", "relaxations with the learned potential PET-MAD and D3(BJ) (72 atoms): 613 s on 8 vCPUs (AMD EPYC).", "r²SCAN+rVV10 relaxation of a molecule in the DFT code, with the learned potential PET-MAD choosing the steps, 3 runs (6 atoms): 169 to 692 s each on 8 vCPUs (AMD EPYC).", "r²SCAN+rVV10 single point of a molecule in the DFT code, with a search for lower electronic states, 2 runs (6 atoms): 63 to 75 s each on 8 vCPUs (AMD EPYC, Intel Xeon).", "rev-vdW-DF2 single point of a molecule in the DFT code, with a search for lower electronic states (6 atoms): 47 s on 8 vCPUs (AMD EPYC).", "RPBE single point of a molecule in the DFT code, with a search for lower electronic states (6 atoms): 32 s on 8 vCPUs (AMD EPYC).", "rev-vdW-DF2 single point, with a search for lower electronic states, 2 runs (78 atoms): 302 to 498 s each on 32 vCPUs (AMD EPYC 9755).", "RPBE single point, with a search for lower electronic states, 2 runs (78 atoms): 369 to 376 s each on 32 vCPUs (AMD EPYC 9755, Intel Xeon 6975P-C).", "rev-vdW-DF2 single points on 3 structures in the DFT code, with a search for lower electronic states (78 atoms): 4,016 s on 16 vCPUs (Intel Xeon).", "RPBE single points on 3 structures in the DFT code, with a search for lower electronic states (78 atoms): 2,113 s on 16 vCPUs (Intel Xeon).", "r²SCAN+rVV10 force constants by finite differences in the DFT code, 3 runs (72 to 78 atoms): 882 to 3,093 s each on 16 vCPUs (AMD EPYC, Intel Xeon, Intel Xeon 6975P-C).", "r²SCAN+rVV10 force constants by finite differences in the DFT code (6 atoms): 1,046 s on 8 vCPUs (Intel Xeon).", "r²SCAN+rVV10 force constants by finite differences in the DFT code (78 atoms): 3,903 s on 32 vCPUs (Intel Xeon 6975P-C).", "search for paths from an adatom's other sides with the learned potential PET-MAD and D3(BJ) (78 atoms): 1,568 s on 16 vCPUs (AMD EPYC).", "relaxations with a learned potential, and not DFT (78 atoms): 1 s on one shared H100.", "r²SCAN+rVV10 rough relaxation of a proposed saddle across its mode in the DFT code, with the learned potential PET-MAD choosing the steps, 4 runs (78 atoms): 559 to 813 s each on 32 vCPUs (AMD EPYC 9755).", "r²SCAN+rVV10 rough relaxation of a proposed minimum in the DFT code, with the learned potential PET-MAD choosing the steps, 3 runs (78 atoms): 490 to 714 s each on 32 vCPUs (AMD EPYC 9755)."]}